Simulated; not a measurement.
{"formula": "CaLaZn4", "space_group": "Immm", "property": "optical response and colour of a metal", "method": {"name": "r²SCAN", "program": "dft", "known_error": "In our tests on 21 metals, its reflectance near 633 nm missed the measured one by 4 percentage points in the median, but by 19 to 28 in copper, TiN and AuAl₂, and in an earlier test by 38 in VN."}, "notes": ["The spectrum is that of independent particles, without local fields or spin–orbit coupling. The free electrons' damping isn't calculated, but taken as 0.1 eV. The transitions between bands are smeared by 0.1 eV, and their lifetimes, which would smooth peaks and dips, are left out.", "A reflectance is a flat surface's at normal incidence, and the colour is that of its mirror reflection in daylight. They and ε are means over polarisations. The film is free-standing and has that mean ε, and the sunlight is AM1.5G. The sphere is far smaller than the wavelength, and a value for a range is a mean over photon energy.", "r²SCAN misplaces the f levels of La, so the transitions from or to them are unreliable.", "The lowest plasmon is taken as the first energy at which ε₁ rises through zero with an ε₂ under 2, or under 5 if that zero is sharp. The strongest peak of energy loss can lie far higher."], "caution": "The crystal's structure or ground state is in some doubt; see the notes after the results.", "values": {"unscreened_plasma_energy_of_free_electrons_eV": 3.94, "least_unscreened_plasma_energy_over_polarisations_eV": 3.36, "polarisation_of_plasmon_and_onset": "along a", "lowest_plasmon_eV": 3.47, "interband_onset_eV": null, "width_of_clear_window_above_plasmon_eV": 0.0, "reflectance_percent": {"450 nm": 59, "550 nm": 62, "633 nm": 69, "650 nm": 70}, "permittivity_at_633_nm": {"ε1": -10, "ε2": 10}, "interband_ε2": {"0.5 eV": 104, "0.75 eV": 74, "1 eV": 50, "1.25 eV": 27, "1.5 eV": 16, "2 eV": 9.8, "3 eV": 5.1, "5 eV": 7.3}, "plasmonic_quality_−ε1/ε2_at_633_nm": 1.0, "colour_CIELAB": {"L*": 83, "a*": 3, "b*": 4, "C*": 5}, "sunlight_absorbed_by_an_opaque_piece_percent": 30, "daylight_through_a_10_nm_film_percent": 38, "width_of_hyperbolic_range_eV": 0.0, "absorption_of_a_small_sphere_in_water_um2_per_um3": {"400 to 700 nm": 31, "700 to 1350 nm": 3.8}, "mean_interband_ε2_from_800_to_2500_nm": 51}, "structure": {"cell": {"a": 4.541, "b": 7.67, "c": 7.682}, "sites": [["Ca", "2a", 0, 0, 0], ["La", "2d", 0.5, 0, 0.5], ["Zn", "8l", 0, 0.2459, 0.3334]], "relaxed_in": "r²SCAN", "starting_structure": "a calculated one from the Alexandria database"}, "ground_state": {"method": "r²SCAN", "program": "dft", "energy_above_hull_meV_per_atom": 15, "magnetic_order": "none"}, "notes_on_the_results": {"notes": ["The free electrons' plasma energy is 3.94 eV (4.4 along a, 3.4 along b and 4.0 along c). The plasmon is given for light polarised along a, where the crystal conducts best. With the transitions between bands, the lowest plasmon lies at 3.47 eV, where that polarisation's ε₁ rises through zero and ε₂, with the free electrons' part, is 3.3. With such a loss a zero counts only if its width is under a fifth of its energy, and this one's width is 0.61 eV. By axis, the lowest plasmons are: 3.47 eV along a, none under 8 eV (a zero at 0.54 eV is too damped) along b and 3.61 eV along c.", "Up to 8 eV, the mean ε₂ of the transitions between bands has a local peak of 8.8 at 4.6 eV. For light polarised along a, the ε₂ of the transitions between bands is already over 1 at 0.3 eV, the lowest energy that is looked at, so no onset is given. It is over 1 at the plasmon, so no clear window, in which it would stay under 1, opens there.", "At 633 nm, depending on the polarisation, it reflects 71% along a, 65% along b and 70% along c, a contrast of 6 points.", "Between 0.5 and 5 eV, a small sphere of it in water absorbs with its most prominent peak at 3.31 eV, where its cross-section for each volume is 92 μm² per μm³ and ε is −3.0 + 2.3i for the polarisation that absorbs most. The sphere's plasmon needs ε₁ near −3.5 and a small ε₂.", "From 3.47 eV to 4.16 eV, ε₁ is negative for one polarisation and positive for another, and that is the widest of several such stretches. But to count as hyperbolic it has to be larger in size than ε₂ in both, and no such range is 0.05 eV wide. Within that stretch it comes nearest at 3.72 eV, where ε is 1.6 + 4.4i along a, −2.1 + 4.7i along b and 1.0 + 2.3i along c.", "The remaining notes are on the crystal's structure and ground state.", "Another structure of this formula, one from OQMD in space group Imm2, lies 15 meV per atom below the crystal."]}, "run_times": {"this_property": ["r²SCAN single point with independent-particle optics (6 atoms, 500 k-points, 250-point k-mesh for the optics, 92 bands, k·p interpolation between the k-points): 64 s on 4 vCPUs (AMD EPYC)."]}}